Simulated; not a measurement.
{"formula": "Pd4BBi", "space_group": "C2/c", "property": "orbital make-up of the electronic states", "method": {"name": "r²SCAN, with Löwdin's projections of the states", "program": "our DFT code", "known_error": "In our tests on 61 crystals, our DFT code and VASP agreed within 0.05 eV on a centre and 1 point on a share nine times in ten, but another choice of orbitals often changes a share by 10 to 60% of itself, and typically moves a centre by 0.1 eV, or by 0.3 for an early metal's d and 0.7 for a metal's p."}, "notes": ["Our DFT code projects the states on free atoms' orbitals, made orthogonal by Löwdin's method, and our own script averages over energy, so counts and shares are approximate.", "A shell's centre is the mean energy of the middle 80% of its filled states, over all its element's atoms, and its marks are the means around their 10% and 90% points. Its count includes its share of the bonds, so a formally empty shell has one too.", "Energies are from the Fermi level, and states are counted down to −12 eV, or −17 for B 2p, Bi 6s and Bi 6p. A shell may have gaps between its marks, so its centre is a mean and needn't be a level. Weight in a distant band can pull a mark far out, and the centre too.", "Densities of states are of both spins, and are converged to about 5%, except beside narrow peaks and in dips. Those at the Fermi level are averaged over about 0.1 eV, so beside a steep edge they take in its tail.", "The rest of the states lies in shells that aren't named, such as most elements' outer s, or in no orbital, as between the atoms. Most metals' empty p shells aren't projected on, so their neighbours' counts and shares take in part of that weight.", "These states are calculated without spin–orbit coupling, which would split Bi 6p."], "structure": {"cell": {"a": 13.18, "b": 5.069, "c": 5.897, "beta": 106.55}, "sites": [["Pd", "8f", 0.0989, 0.1016, 0.9457], ["Pd", "8f", 0.2031, 0.4052, 0.65], ["B", "4c", 0.25, 0.25, 0], ["Bi", "4e", 0, 0.3693, 0.25]], "relaxed_in": "r²SCAN", "starting_structure": "a calculated one from the Alexandria database"}, "values": {"filled_shells": {"Pd 4d": {"electrons_per_atom": 9.3, "centre_eV": -3.11, "lower_mark_eV": -5.3, "upper_mark_eV": -1.5}, "B 2p": {"electrons_per_atom": 2.3, "centre_eV": -4.83, "lower_mark_eV": -6.2, "upper_mark_eV": -1.2}, "Bi 6s": {"electrons_per_atom": 1.8, "centre_eV": -10.97, "lower_mark_eV": -12.8, "upper_mark_eV": -2.4}, "Bi 6p": {"electrons_per_atom": 3.0, "centre_eV": -3.94, "lower_mark_eV": -6.3, "upper_mark_eV": -0.7}}, "states_at_the_fermi_level_per_eV_per_atom": 0.3, "mean_states_per_eV_per_atom_in_ranges_from_the_fermi_level": {"−1.5 to 0 eV": 0.54, "−0.3 to 0 eV": 0.32, "0 to 0.3 eV": 0.34, "0 to 1.5 eV": 0.29}, "shares_at_the_fermi_level_percent": {"Pd 4d": 43, "Bi 6p": 22, "B 2p": 13, "Bi 6s": 4, "the rest": 19}, "states_at_the_fermi_level_per_eV_per_atom_of_its_element": {"Pd 4d": 0.2, "B 2p": 0.23, "Bi 6s": 0.066, "Bi 6p": 0.39}}, "ground_state": {"method": "r²SCAN", "program": "our DFT code", "energy_above_hull_meV_per_atom": 27, "magnetic_order": "none"}, "notes_on_the_results": {"notes": ["Within 1.5 eV of the Fermi level the density of states, per eV and atom and averaged over about 0.1 eV, is highest (1.63) at the lower end of that range. Within 1.5 eV of the Fermi level it is lowest (0.21) at +1.10 eV."]}, "run_times": {"this_property": ["Our DFT code, r²SCAN single point with density of states (12 atoms, 448 k-points, 2,352-point k-mesh for the density of states): 57 s on 16 vCPUs (AMD EPYC)."]}}